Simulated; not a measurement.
{"step": "H2O* + Cl* → HCl* + OH*", "face": "CoSi(100)", "about": "Part of a network of reactions for the thermal atomic layer deposition of CoSi on itself. The slab was cut from the crystal at rev-vdW-DF2's lattice (a = 4.419 Å), and is 7.5 Å thick, with its lowest 50% of atoms held and Co and Si outermost. In rev-vdW-DF2 it had the lowest surface energy, by only 1 to 3%, of 29 endings of 6 low-index faces that aren't polar, each in its smallest cell, at chemical potentials midway between those of the film's equilibria with its two neighbouring solids. In rev-vdW-DF2's tests of this slab with Cl, CO and an adatom, a finer k-mesh than the energies' moved an energy of adsorption by up to 0.008 eV (0.5%), a wider cell (where the site was the same) by 0.005 eV (0.3%), and more held layers by 0.01 eV (0.7%), where the percentages are of those energies' mean size. The clean slab has no moment in rev-vdW-DF2, but r²SCAN+rVV10 has a magnetic state that is 20 meV an atom lower, which isn't used.", "method": "Plane-wave PAW DFT in our DFT code. rev-vdW-DF2 made the structures and vibrations, from starts that learned potentials proposed, and r²SCAN+rVV10, optB88-vdW and RPBE are single points on those structures. optB88-vdW is close kin to rev-vdW-DF2, so their agreement shows little, and RPBE has no dispersion, so it binds large fragments too weakly. A star marks what is adsorbed. Each fragment is alone in its cell on a clean face, where a film that grows is crowded and rough. Energies are electronic, with no zero-point energy unless they say so. The slab is Co48Si48, with its lowest 48 atoms held, in a cell of 1.17 nm² by 22.5 Å, with a dipole correction. Its k-mesh is 2×2 shifted for structures and 3×3 for energies, which are extrapolated from a Gaussian smearing of 0.2 eV. Each energy had a search for lower electronic states. rev-vdW-DF2's also tested for a magnet, and the other methods have spin only where it found one. Wavenumbers are with the slab held still, so by the reduced mass the stretch of a bond to one of its atoms is too low, by up to about half where that atom is much the lighter. Reactants and products are each at their lowest found, and apart, from runs that aren't among those timed here. Atoms count as bonded within 1.22 times the sum of their covalent radii plus 0.1 Å, and hollows of different stacking aren't told apart.", "search": "The learned potential PET-MAD began 18 scans and 40 guesses with the bonds half made, and refined the lowest, which it also tried at 24 other places. Another learned potential climbed from 32 copies of the lowest tops. DFT tried 3 of the lowest paths, and a lower one may exist. Moves between sites and conformers are taken to be faster than the step. One calculator jumped between all these structures, which is the likely cause of any warning on its trajectory's energy.", "known_errors": ["Against 15 barriers of small molecules on Ru, Rh, Ir and NiAl, derived from measurements (three are those of functionals that match molecular beams, one of them RPBE), the mean absolute error was 0.41 eV (46% of the mean size) in rev-vdW-DF2, 0.50 (55%) in r²SCAN+rVV10, 0.35 (39%) in optB88-vdW and 0.16 (18%) in RPBE. On average rev-vdW-DF2 put the 7 from the gas 0.56 eV (77%) too low, the 5 splittings on the surface 0.29 eV (31%) too low and the 3 recombinations 0.28 eV (22%) too high. In rev-vdW-DF2, 29 differences between them of over 0.2 eV (0.87 on average) were 58% off, and 86% had the right sign. So rev-vdW-DF2 missed our pass mark (0.2 eV and 25%, with differences under 50% off and 85% right in sign). RPBE met it. Trends between faces are barely tested. No measured case had a halogen, a precursor or a large ligand, or was on Mo or a silicide.", "A random 162 steps were searched again on PET-MAD alone, about three times as hard and from another seed. In rev-vdW-DF2 its top was over 0.1 eV lower (about 14% of a typical barrier) in 24, and that much higher in 11. Only 10 of the lower ones were converged saddles that lead to the products, and those were at most 0.5 eV lower.", "As a test of the program alone, VASP made r²SCAN+rVV10 single points on the same structures for 1099 steps of smaller fragments without spin. Its barriers differed from our DFT code's by a mean 0.004 eV (0.6% of their mean size), and by at most 0.03."], "outcome": "On the lowest proposed path DFT couldn't converge this step's saddle, so the barrier is only an estimate, which may be too high or too low. The top is no stationary point: DFT relaxed it with its reacting coordinates held where PET-MAD's path was highest, and with springs on any other bond within the adsorbate that was about to part. ", "reaction_energy_eV": {"rev-vdW-DF2": 0.53, "r²SCAN+rVV10": 0.57, "optB88-vdW": 0.51, "RPBE": 0.54, "range": "0.06 eV, 11% of their mean size (0.06 eV without RPBE)", "signs": "agree"}, "in_rev-vdW-DF2": {"apart": {"H2O*": "O to 1 Co", "Cl*": "Cl to 1 Co and 1 Si", "HCl*": "Cl to 1 Co", "OH*": "O to 1 Co and 1 Si"}, "at_the_top": {"bonds_to_the_slab_Å": {"O1–Si(s)": [1.8], "Cl4–Co(s)": [2.38]}, "own_bonds_Å": {"O1–H2": 0.98, "H3–Cl4": 1.35}, "bader_charge_e": -0.72, "bader_charges_e": {"O1": -1.3, "H2": 0.56, "H3": 0.4, "Cl4": -0.38}, "work_function_eV": {"clean": 4.79, "with_it": 4.51}, "d_band_centre_of_the_bonded_atoms_when_clean_eV": -1.05, "largest_move_of_a_slab_atom_Å": 0.1, "wavenumbers_cm-1": "40 68 116 163 188 436 523 645 761 862 2062 3587", "structure_Å": "O1 0.00 0.00 1.65; H2 -0.34 -0.83 2.05; H3 -0.53 1.39 2.35; Cl4 -1.27 2.52 2.37; Si(s) -0.69 0.34 0.01; Co(s) -1.68 2.46 0.03"}}, "notes_on_the_results": {"doubts": ["OH* has a moment, but r²SCAN+rVV10 would make the whole slab a magnet. So that method ran without spin, and its energy includes rev-vdW-DF2's change with spin, of -0.00 eV."]}, "run_times": ["a search for a fragment's poses with the learned potential PET-MAD (99 atoms): 187 s on 16 vCPUs (AMD EPYC).", "a search for a step's saddles with the learned potential PET-MAD (100 atoms): 1,180 s on 16 vCPUs (AMD EPYC).", "rev-vdW-DF2 search for a saddle and its ends in our DFT code, with the learned potential PET-MAD choosing the steps, 2 runs (100 atoms): 502 to 3,264 s each on 16 vCPUs (AMD EPYC).", "rev-vdW-DF2 relaxation of a slab in our DFT code (96 atoms): 26 s on 16 vCPUs (AMD EPYC).", "rev-vdW-DF2 single point on a slab in our DFT code, with a search for lower electronic states, 3 runs (96 to 100 atoms): 20 to 534 s each on 16 vCPUs (AMD EPYC).", "r²SCAN+rVV10 single point on a slab in our DFT code, with a search for lower electronic states, 2 runs (96 to 100 atoms): 140 to 192 s each on 16 vCPUs (AMD EPYC).", "optB88-vdW single point on a slab in our DFT code, with a search for lower electronic states, 2 runs (96 to 100 atoms): 38 to 82 s each on 16 vCPUs (AMD EPYC).", "RPBE single point on a slab in our DFT code, with a search for lower electronic states, 2 runs (96 to 100 atoms): 33 to 48 s each on 16 vCPUs (AMD EPYC).", "searches for saddles and their ends with a learned potential, and not DFT (100 atoms): 29 s on one shared H100.", "rev-vdW-DF2 force constants of an adsorbate by finite differences in our DFT code (100 atoms): 383 s on 16 vCPUs (AMD EPYC)."]}